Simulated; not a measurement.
{"formula": "CeNiGe2", "space_group": "Cmcm", "property": "magnetic moments under pressure", "method": {"name": "r²SCAN, from cells of slightly less and more volume with the shape and atoms relaxed, at 0 K", "program": "dft", "known_error": "In our tests of r²SCAN on three strongly magnetic metals, the net moment's fall with pressure was within 12% of the measured one in two of them, but three times too small in YFe₂, and in 29 crystals whose d ln m/d ln V was 1 or more, another meta-GGA found no magnetic order in half, and typically differed by a factor of two in the rest."}, "notes": ["The remaining notes are on the crystal's structure and ground state.", "r²SCAN leaves the 4f electron of trivalent Ce at the Fermi level, which can make an insulator a metal. A partly filled 4f shell has several states in r²SCAN, and a calculation can end in one that is up to 0.1 eV per atom above the lowest.", "r²SCAN can give a metal moments that are too large, or that the real one lacks, and can choose the wrong order."], "structure": {"cell": {"a": 4.269, "b": 16.62, "c": 4.209}, "sites": [["Ce", "4c", 0, 0.1093, 0.25], ["Ni", "4c", 0, 0.3175, 0.25], ["Ge", "4c", 0, 0.4573, 0.25], ["Ge", "4c", 0, 0.7502, 0.25]], "relaxed_in": "r²SCAN", "starting_structure": "a measured one from the Crystallography Open Database"}, "values": {"log_moment_slope_with_log_volume": 1.17, "hydrostatic_bulk_modulus_GPa": 96.1}, "ground_state": {"method": "r²SCAN", "program": "dft", "energy_above_hull_meV_per_atom": 0, "magnetic_order": "antiferromagnetic"}, "notes_on_the_results": {"notes": ["With 2% less and more volume (steps of 0.02 in ln V), and the shape and atoms relaxed, in the same magnetic order, the pressure changes by +2.01 and −1.84 GPa, which is a bulk modulus of 96.1 GPa. Each 1% of volume changes a by 0.41%, b by 0.28% and c by 0.31%.", "The integral of the spin density's size, which is 0.25 μB per atom, changes by −2.43% when squeezed and by +2.23% when stretched, so d ln m/d ln V is 1.17."]}, "run_times": {"this_property": ["r²SCAN relaxation in a fixed cell, 8 runs (16 atoms, 288 k-points, spin-polarised): from 12 min (3 steps) to 25 min (6 steps) on 16 vCPUs (AMD EPYC), summing to 2.3 h.", "r²SCAN relaxation in a fixed cell (16 atoms, 288 k-points, spin-polarised, 4 steps): 70 min on 32 vCPUs (Intel Xeon).", "r²SCAN relaxation in a fixed cell, with its SCF unconverged (16 atoms, 288 k-points, spin-polarised): 11 min on 16 vCPUs (AMD EPYC).", "Together these used 77 vCPU-hours."]}}